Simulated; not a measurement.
{"formula": "SbSe2", "space_group": "C2/m", "property": "band gap", "method": {"name": "HSE06, without phonons or spin–orbit coupling, but for the values that name the coupling", "program": "dft", "known_error": "In our tests on 150 semiconductors to which it gave 1 to 4 eV, HSE06 missed the measured gap by 0.3 eV on average, and was up to about 1 eV too narrow in ionic ones."}, "notes": ["HSE06's band edges were sought on its k-mesh, at points where the ground state's bands lie at or near their edges, and where its own levels pointed to a narrower gap. So a place that symmetry doesn't fix is usually taken from those bands, and is only rough.", "The change that spin–orbit coupling makes to the gap is from HSE06 made self-consistent with it.", "In our tests on 16 gaps under 4 eV, HSE06 with the coupling was 0.2 eV narrower than measured on average, and it can be 1 eV narrower in an ionic crystal.", "Coordinates of k are in the reciprocal axes of the conventional cell."], "caution": "The crystal's structure or ground state is in some doubt; see the notes after the results.", "structure": {"cell": {"a": 11.286, "b": 4.031, "c": 7.951, "beta": 109.72}, "sites": [["Sb", "4i", 0.1056, 0, 0.3264], ["Se", "4i", 0.3463, 0, 0.3961], ["Se", "4i", 0.389, 0, 0.927]], "relaxed_in": "r²SCAN+rVV10", "starting_structure": "a calculated one from the Alexandria database"}, "values": {"band_gap_eV": 1.21, "gap_type": "indirect", "valence_top_at": "near k = (0.95, 0.13, −0.17)", "conduction_bottom_at": "near k = (0.86, 0, −0.33)", "least_direct_gap_eV": 1.3, "least_direct_gap_at": "near k = (0.89, 0, −0.38)", "band_gap_with_spin_orbit_eV": 1.14, "least_direct_gap_with_spin_orbit_eV": 1.19}, "ground_state": {"method": "r²SCAN+rVV10", "program": "dft", "energy_above_hull_meV_per_atom": 10, "band_gap_eV": 0.91, "band_gap_with_spin_orbit_eV": 0.84, "magnetic_order": "none"}, "notes_on_the_results": {"notes": ["At their nearest, the two edges' k-points lie 0.26 Å⁻¹ apart.", "The remaining notes are on the crystal's structure and ground state.", "The crystal lies 10 meV per atom above another structure of this formula, one built by analogy with a form of BiSe₂, in space group C2/m too but with its atoms arranged differently."]}, "run_times": {"this_property": ["HSE06 single point with band energies, 2 runs (6 atoms): 42 s (30 k-points, bands at 3 k-points) and 77 s (108 k-points, bands at 7 k-points) on 16 vCPUs.", "HSE06+SOC single point with band energies (6 atoms, 30 k-points, bands at 3 k-points): 1.9 min on 16 vCPUs (AMD EPYC).", "Together these used 62 vCPU-minutes."]}}